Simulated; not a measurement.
{"formula": "Al2TiBr8", "space_group": "Pnnm", "property": "phonon spectrum", "method": {"name": "harmonic phonons by finite displacements in r²SCAN+U+rVV10", "program": "The DFT code for the forces and phonopy 4.13 for the interpolation, with our own scripts for the force constants and sums", "known_error": "In our tests of r²SCAN on magnetic insulators, mostly with a U, the highest optical frequency at Γ, without any longitudinal shift, was typically 1% from the measured one and at worst 35% (17 crystals), and the entropy, which lacks the spins' part, up to 22% too low (4)."}, "notes": ["The force constants are from frozen waves at 8 distinct wavevectors, on a superlattice that is at least 12 Å across.", "Its magnetic state has less symmetry than its space group, as has any distortion that comes with it, which can split modes, and where it makes two kinds of one named point, the softer is listed.", "The LO–TO splitting is from Born charges and ε∞ found by perturbation theory with PBEsol+U, on the crystal as relaxed in PBEsol+U, with a U of 4 eV on Ti, so the longitudinal modes and the highest frequency are less sure than the rest.", "The sums over the modes are given whether or not the crystal survives to each temperature, and leave out anharmonicity, thermal expansion and the spins' part.", "An instability between the calculated wavevectors could be missed, as could a weak one to a uniform strain.", "The Debye temperature is that of a Debye spectrum with the same mean frequency, and can lie far from the usual one, which rests on the sound waves.", "The dispersion's lines are in the reciprocal axes of the conventional cell, and run from Γ up to the wave that doubles the primitive cell. A point with * is interpolated, which is least sure for the lowest branches, and can make a real mode imaginary. At ζ = 0 the longitudinal modes have their shift for that direction. The moments make some equivalent directions unlike. Each line is only one of those, and its indices don't say which.", "Wavevectors q are in the reciprocal axes of the conventional cell.", "The remaining notes are on the crystal's structure and ground state.", "In our tests on five chlorides and bromides, the gap in r²SCAN with a U was up to 1.5 eV too narrow.", "r²SCAN+U+rVV10 can choose the wrong magnetic order, or give one to a crystal that really has none."], "caution": "Some of these results are doubtful; see the notes after them.", "values": {"has_imaginary_modes": false, "highest_frequency_cm-1": 460, "optical_frequencies_at_gamma_cm-1": [27, 32, 38, 40, 42, 46, 47, 53, 54, 55, 56, 56, 57, 61, 63, 64, 66, 68, 74, 77, 80, 86, 88, 89, 90, 92, 96, 102, 104, 106, 106, 111, 115, 117, 118, 119, 120, 124, 126, 148, 150, 181, 181, 205, 205, 206, 206, 207, 208, 235, 243, 353, 357, 370, 371, 373, 377, 377, 385, 424, 426, 434, 460], "frequencies_at_zone_boundary_cm-1": {"q = (0, 1/2, 1/2)": [15, 15, 24, 24, 38, 38, 41, 41, 45, 45, 52, 52, 56, 56, 59, 59, 61, 61, 66, 66, 67, 67, 79, 79, 86, 86, 91, 91, 95, 95, 101, 101, 108, 108, 114, 114, 116, 116, 121, 121, 125, 125, 148, 148, 180, 180, 205, 205, 206, 206, 208, 208, 237, 237, 357, 357, 375, 375, 375, 375, 381, 381, 435, 435, 436, 436], "q = (0, 1/2, 0)": [17, 17, 19, 19, 26, 26, 43, 43, 48, 48, 55, 55, 55, 55, 59, 59, 60, 60, 61, 61, 72, 72, 79, 79, 87, 87, 91, 91, 93, 93, 103, 103, 106, 106, 114, 114, 117, 117, 119, 119, 126, 126, 149, 149, 183, 183, 205, 205, 206, 206, 208, 208, 243, 243, 355, 355, 370, 370, 374, 374, 382, 382, 425, 425, 460, 460], "q = (0, 0, 1/2)": [23, 23, 25, 25, 32, 32, 39, 39, 50, 50, 53, 53, 53, 53, 57, 57, 61, 61, 65, 65, 68, 68, 79, 79, 87, 87, 89, 89, 95, 95, 103, 103, 106, 106, 114, 114, 117, 117, 119, 119, 125, 125, 148, 148, 180, 180, 206, 206, 206, 206, 208, 208, 237, 237, 357, 357, 373, 373, 380, 380, 381, 381, 428, 428, 440, 440], "q = (1/2, 0, 0)": [33, 33, 41, 41, 42, 42, 47, 47, 48, 48, 51, 51, 52, 52, 56, 56, 63, 63, 76, 76, 76, 76, 77, 77, 80, 80, 83, 83, 93, 93, 103, 103, 106, 106, 108, 108, 120, 120, 120, 120, 128, 128, 142, 142, 187, 187, 204, 204, 207, 207, 208, 208, 236, 236, 360, 360, 366, 366, 391, 391, 406, 406, 431, 431, 440, 440], "q = (1/2, 1/2, 0)": [34, 34, 39, 39, 44, 44, 46, 46, 47, 47, 52, 52, 52, 52, 57, 57, 64, 64, 74, 74, 77, 77, 77, 77, 80, 80, 81, 81, 95, 95, 103, 103, 106, 106, 108, 108, 120, 120, 122, 122, 127, 127, 142, 142, 186, 186, 204, 204, 208, 208, 208, 208, 236, 236, 360, 360, 366, 366, 391, 391, 404, 404, 435, 435, 437, 437], "q = (1/2, 1/2, 1/2)": [39, 39, 42, 42, 43, 43, 45, 45, 46, 46, 50, 50, 52, 52, 56, 56, 65, 65, 75, 75, 75, 75, 77, 77, 79, 79, 85, 85, 94, 94, 103, 103, 105, 105, 108, 108, 120, 120, 122, 122, 127, 127, 142, 142, 186, 186, 204, 204, 208, 208, 208, 208, 236, 236, 361, 361, 368, 368, 390, 390, 402, 402, 432, 432, 436, 436], "q = (1/2, 0, 1/2)": [40, 40, 41, 41, 44, 44, 45, 45, 47, 47, 49, 49, 51, 51, 57, 57, 65, 65, 74, 74, 76, 76, 78, 78, 80, 80, 83, 83, 94, 94, 104, 104, 105, 105, 107, 107, 119, 119, 121, 121, 128, 128, 142, 142, 186, 186, 204, 204, 207, 207, 208, 208, 236, 236, 361, 361, 367, 367, 390, 390, 403, 403, 431, 431, 436, 436]}, "dispersion_cm-1": {"(ζ, 0, 0)": {"ζ = 0": [0, 0, 0, 27, 32, 38, 40, 42, 46, 47, 53, 54, 55, 56, 56, 57, 61, 63, 64, 66, 68, 74, 77, 80, 86, 88, 89, 91, 92, 96, 102, 104, 106, 106, 111, 115, 117, 118, 119, 121, 126, 128, 148, 150, 181, 189, 205, 205, 206, 206, 208, 211, 235, 247, 353, 357, 370, 371, 373, 377, 385, 412, 424, 426, 434, 460], "ζ = 1/4*": [17, 23, 32, 38, 40, 41, 44, 45, 47, 50, 52, 52, 53, 54, 56, 60, 62, 62, 66, 66, 73, 74, 74, 75, 81, 87, 91, 94, 95, 95, 100, 104, 105, 105, 106, 111, 116, 117, 119, 121, 134, 134, 142, 143, 184, 190, 204, 205, 206, 207, 208, 210, 235, 242, 355, 359, 369, 369, 383, 384, 393, 412, 427, 430, 433, 452], "ζ = 1/2": [33, 33, 41, 41, 42, 42, 47, 47, 48, 48, 51, 51, 52, 52, 56, 56, 63, 63, 76, 76, 76, 76, 77, 77, 80, 80, 83, 83, 93, 93, 103, 103, 106, 106, 108, 108, 120, 120, 120, 120, 128, 128, 142, 142, 187, 187, 204, 204, 207, 207, 208, 208, 236, 236, 360, 360, 366, 366, 391, 391, 406, 406, 431, 431, 440, 440]}, "(0, ζ, 0)": {"ζ = 0": [0, 0, 0, 27, 32, 38, 40, 42, 46, 47, 53, 54, 55, 56, 56, 57, 61, 63, 64, 66, 68, 74, 77, 80, 86, 88, 89, 90, 92, 96, 102, 104, 106, 106, 111, 115, 117, 118, 119, 121, 124, 126, 148, 150, 181, 184, 205, 205, 206, 206, 207, 209, 243, 244, 353, 357, 370, 371, 373, 377, 377, 385, 424, 426, 459, 460], "ζ = 1/4*": [9, 10, 14, 24, 28, 36, 40, 44, 46, 49, 51, 54, 55, 58, 58, 58, 59, 62, 63, 64, 70, 74, 78, 80, 86, 88, 90, 91, 92, 95, 102, 104, 106, 106, 112, 115, 117, 118, 118, 120, 125, 126, 148, 149, 181, 184, 205, 205, 206, 206, 207, 209, 243, 244, 353, 356, 370, 371, 373, 375, 379, 384, 425, 426, 459, 460], "ζ = 1/2": [17, 17, 19, 19, 26, 26, 43, 43, 48, 48, 55, 55, 55, 55, 59, 59, 60, 60, 61, 61, 72, 72, 79, 79, 87, 87, 91, 91, 93, 93, 103, 103, 106, 106, 114, 114, 117, 117, 119, 119, 126, 126, 149, 149, 183, 183, 205, 205, 206, 206, 208, 208, 243, 243, 355, 355, 370, 370, 374, 374, 382, 382, 425, 425, 460, 460]}, "(0, 0, ζ)": {"ζ = 0": [0, 0, 0, 27, 32, 38, 40, 42, 46, 47, 53, 54, 55, 56, 57, 57, 61, 63, 64, 66, 69, 74, 77, 80, 86, 88, 89, 90, 92, 96, 104, 104, 106, 106, 111, 115, 117, 118, 119, 121, 124, 126, 148, 150, 181, 181, 205, 206, 206, 206, 207, 208, 235, 243, 353, 357, 371, 373, 377, 377, 385, 387, 424, 426, 434, 460], "ζ = 1/4*": [12, 14, 17, 29, 30, 38, 40, 40, 47, 48, 52, 54, 55, 56, 57, 57, 59, 64, 64, 65, 68, 72, 78, 80, 87, 88, 88, 91, 93, 96, 104, 104, 106, 106, 112, 115, 118, 118, 118, 120, 124, 126, 148, 149, 181, 181, 205, 206, 206, 206, 207, 208, 236, 241, 354, 357, 373, 373, 378, 378, 383, 385, 425, 430, 432, 453], "ζ = 1/2": [23, 23, 25, 25, 32, 32, 39, 39, 50, 50, 53, 53, 53, 53, 57, 57, 61, 61, 65, 65, 68, 68, 79, 79, 87, 87, 89, 89, 95, 95, 103, 103, 106, 106, 114, 114, 117, 117, 119, 119, 125, 125, 148, 148, 180, 180, 206, 206, 206, 206, 208, 208, 237, 237, 357, 357, 373, 373, 380, 380, 381, 381, 428, 428, 440, 440]}}, "density_of_states": {"bin_width_cm-1": 25, "percent_of_modes": [2, 13, 18, 12, 15, 6, 0, 3, 9, 3, 0, 0, 0, 0, 6, 5, 1, 6, 0]}, "mean_frequency_cm-1": 156, "mean_frequency_by_element_cm-1": {"Al": 338, "Ti": 181, "Br": 107}, "debye_temperature_of_the_mean_frequency_K": 299, "widest_gap_cm-1": 106, "branch_groups": [{"branches": 44, "range_cm-1": [0, 150], "kinetic_energy_percent": {"Br": 92}}, {"branches": 2, "range_cm-1": [180, 190], "kinetic_energy_percent": {"Ti": 62, "Br": 37}}, {"branches": 6, "range_cm-1": [204, 211], "kinetic_energy_percent": {"Br": 73, "Ti": 26}}, {"branches": 2, "range_cm-1": [235, 247], "kinetic_energy_percent": {"Ti": 83, "Br": 16}}, {"branches": 8, "range_cm-1": [353, 412], "kinetic_energy_percent": {"Al": 81, "Br": 18}}, {"branches": 4, "range_cm-1": [424, 460], "kinetic_energy_percent": {"Al": 82, "Br": 17}}], "zero_point_energy_meV_per_atom": 29.0, "vibrational_free_energy_meV_per_atom": {"50 K": 27, "100 K": 20, "200 K": -6, "298 K": -43, "600 K": -200, "1000 K": -467}, "vibrational_entropy_J_per_K_mol_atoms": {"50 K": 8.3, "100 K": 18.2, "200 K": 31.8, "298 K": 40.8, "600 K": 57.6, "1000 K": 70.1}, "isochoric_heat_capacity_J_per_K_mol_atoms": {"50 K": 11.4, "100 K": 17.2, "200 K": 21.7, "298 K": 23.2, "600 K": 24.5, "1000 K": 24.8}, "isochoric_specific_heat_at_298_K_J_per_g_K": 0.345, "mean_on_site_force_constant_N_per_m": {"Al": 207, "Ti": 106, "Br": 84}, "rms_displacement_along_one_axis_at_298_K_Å": {"Al": 0.151, "Ti": 0.149, "Br": 0.168}, "rms_displacement_along_one_axis_at_0_K_Å": {"Al": 0.056, "Ti": 0.053, "Br": 0.055}, "rms_displacement_by_axis_at_298_K_Å": {"Al": {"a": 0.127, "b": 0.149, "c": 0.174}, "Ti": {"a": 0.124, "b": 0.145, "c": 0.173}, "Br": {"a": 0.152, "b": 0.164, "c": 0.187}}}, "structure": {"cell": {"a": 6.307, "b": 13.264, "c": 8.048}, "sites": [["Al", "4g", 0.3974, 0.1786, 0], ["Ti", "2a", 0, 0, 0], ["Br", "4g", 0.2323, 0.8247, 0], ["Br", "4g", 0.2803, 0.3398, 0], ["Br", "8h", 0.2376, 0.5874, 0.2747]], "relaxed_in": "r²SCAN+U+rVV10 (U = 1.4 eV on Ti)", "starting_structure": "a measured one from the Crystallography Open Database"}, "ground_state": {"method": "r²SCAN+U+rVV10", "program": "dft", "energy_above_hull_meV_per_atom": 0, "magnetic_order": "antiferromagnetic"}, "notes_on_the_results": {"notes": ["The optical frequencies at Γ are without the shift of the longitudinal modes, which takes none above the highest.", "The zone's boundary is listed only where a wave doubles the cell. The softest mode there has 85% of its kinetic energy on Br.", "The displacements are rough, since they rest on long waves that slide layers, chains or molecules past one another.", "The forces are those of its calculated antiferromagnetic order at 0 K.", "The remaining notes are on the crystal's structure and ground state.", "The crystal's relaxation began in space group Pnn2 with 22 atoms in the primitive cell, and ended within 0.03 Å of the higher symmetry of space group Pnnm."]}, "run_times": {"this_property": ["r²SCAN+U+rVV10 single point, 298 runs (spin-polarised): from 33 s (44 atoms, 24 k-points) to 3.4 min (88 atoms, 12 k-points) on 16 vCPUs (AMD EPYC), summing to 11 h.", "PBEsol+U single point, 2 runs (44 atoms, 8 k-points, spin-polarised): 20 to 23 s each on 16 vCPUs (AMD EPYC).", "PBEsol+U search for the lowest filling of the orbitals (44 atoms, 4 k-points, spin-polarised, light settings): 1.9 min on 16 vCPUs (AMD EPYC).", "PBEsol+U relaxation, 3 runs (44 atoms, spin-polarised): from 9 s (8 k-points, 2 steps) to 84 s (8 k-points, 10 steps) on 16 vCPUs (AMD EPYC), summing to 2.1 min.", "PBEsol+U single point with band energies, 2 runs (44 atoms, 36 k-points, spin-polarised): 31 s (bands at 10 k-points) and 69 s (bands at 33 k-points) on 16 vCPUs (AMD EPYC).", "PBEsol+U DFPT permittivity and Born charges with their ground state (44 atoms, 8 k-points, further k-points of its own for the field's response, spin-polarised): 2.9 min on 16 vCPUs (AMD EPYC).", "phonopy, phonon spectrum and thermal properties from given force constants (22 atoms): 4 s on 4 vCPUs (AMD EPYC).", "phonopy, phonon density of states from given force constants (22 atoms): 2 s on 4 vCPUs (AMD EPYC).", "phonopy, phonon dispersion from given force constants (22 atoms): 2 s on 4 vCPUs (AMD EPYC).", "Together these used 178 vCPU-hours."]}}